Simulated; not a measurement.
{"material": "P6₃/mmc La(0001) on P-3m1 PtSe₂(0001)", "family": "joints between two conductors", "design": {"substrate": "PtSe2", "film": "La", "fit": 1}, "method": "One abrupt interface between two stoichiometric slabs in vacuum, at 0 K, with the film strained to the substrate. Indices are on the axes of each space group's standard setting. Each crystal was relaxed beforehand in r²SCAN+rVV10 in VASP. The learned potential PET-MAD ranked its faces and endings, and with D3 chose the arrangement, and but for magnetic metals and some other magnets set the film's thinning and inner displacements and each slab's far face, which DFT holds as they are. r²SCAN+rVV10 in our DFT code (PAW, 480 eV, dipole correction) relaxed up to 6 Å on each side of the interface, and the same atoms of each slab alone, for up to three pairs of endings. The values are those of the pair with the highest work of separation less the cost of its two cuts, which is the potential's less what the bare slabs gain in DFT.", "check_against_measurements": {"summary": "The works were compared with published values for 30 pairs. The 6 pairs of solid elements, whose values rest on estimated surface energies, were 0.27 J/m² off (root mean square), but the 24 of a metal on a carbide, nitride or boride, mostly measured as liquid drops and then raised by 28% (the median by which the solid metals' calculated surface energies exceed their liquids' measured surface tensions), were 1.3 J/m² too high on average, and their differences hardly beat predicting none (1.15 against 1.26 J/m²). The work functions of 41 faces, nearly all of elements, were 0.31 eV off, and 0.11 eV too low on average. Works between other compounds, and the distance, are unchecked. About a fifth of the library was added after this comparison: most of its magnets, ordered alloys and semimetals, every crystal of over 24 atoms, and those with Pr, Nd or a noble gas.", "properties": {"work of separation": {"bar": "missed, with an error in a change of 1.18 J/m², against a bar of 0.45 and 1.44 for predicting no change", "least_change_taken_as_resolved": "1.45 J/m²"}, "contact potential": {"bar": "missed, with an error in a change of 0.41 eV, against a bar of 0.30 and 0.82 for predicting no change", "least_change_taken_as_resolved": "0.45 eV"}}}, "warnings": ["Nothing tests how far the two crystals would react in time, or whether this interface could be grown. Other faces, endings or oxygen contents can give very different values."], "caution": "Some of these results are doubtful; see the notes after them.", "substrate": {"formula": "PtSe2", "space_group": "P-3m1", "lattice_lengths_A": [3.73, 3.73, 5.346], "face": "(0001)", "cells_in_the_ending": 1, "outer_planes_before_relaxing": "Se, Pt at 1.3 Å, Se at 2.6 Å", "on_the_relaxed_bare_face": "each element's outermost atom lies at a depth of 0.0 Å for Se and 1.3 Å for Pt", "bare_work_function_eV": 4.95}, "film": {"formula": "La", "space_group": "P6_3/mmc", "lattice_lengths_A": [3.75, 3.75, 11.956], "face": "(0001)", "cells_in_the_ending": 1, "outer_planes_before_relaxing": "La, La at 3.0 Å", "note": "The lattice lengths are the unstrained crystal's, and the bare levels the strained film's.", "bare_work_function_eV": 3.36}, "fit": "1 cell of La(0001) on 1 of PtSe₂(0001), with [2-1-10] along [11-20], in 12.1 Å² and 13 atoms; the film is strained by −0.5% and −0.5% in the plane and +0.8% along its normal", "values": {"work_of_separation_J_per_m2": 2.28, "shortest_distance_across_A": 3.01, "contact_potential_eV": -1.58}, "standard_errors": {"contact_potential_eV": 0.18}, "definitions": {"work_of_separation_J_per_m2": "The energy to part the interface into two relaxed slabs, with the film still strained.", "shortest_distance_across_A": "The shortest distance between an atom of the substrate and one of the film.", "contact_potential_eV": "The film's work function less the substrate's, on the bare faces that join.", "standard_errors": "Rough allowances for tied endings, a field in a slab, charge in r²SCAN's bands or a semimetal's gap on the k-mesh. They aren't statistical, and leave out the method's own error."}, "search": ["the learned potential PET-MAD, with D3's dispersion, relaxed 32 placings, and has a work of separation of 2.27 J/m² for this one", "PtSe₂ ends, before relaxing and in one cell of its face, in Se, Pt at 1.3 Å, Se at 2.6 Å", "La ends, before relaxing and in one cell of its face, in La, La at 3.0 Å"], "other_endings": [], "bonding": "shortest distance across 3.01 Å (La–Se, the film's atom first); contacts within 1.17 times their covalent radii and 0.7 Å of both atoms' shortest: La–Se 24.9 per nm² at 3.01–3.05 Å, La–Pt 8.3 per nm² at 3.60 Å", "structure": {"cell_A": [[3.73, 0.0, 0.0], [-1.865, 3.231, 0.0], [0.0, 0.0, 38.4]], "symbols": "Se Pt Se Se Pt Se Se Pt Se La La La La", "substrate_atoms": 9, "positions_from_the_learned_potential_A": [[1.87, 1.08, 7.19], [-1.86, 3.23, 8.5], [0.0, 2.15, 9.79], [1.87, 1.08, 12.49], [0.0, 0.0, 13.79], [0.0, 2.15, 15.09], [1.87, 1.07, 17.58], [1.87, 3.22, 18.9], [-0.0, 2.14, 20.28], [-0.78, 2.29, 31.21], [2.95, 0.13, 28.42], [1.05, 0.95, 25.29], [1.83, 3.23, 22.46]], "relaxed_positions_A": [[1.87, 1.08, 7.19], [-1.86, 3.23, 8.5], [0.0, 2.15, 9.79], [1.87, 1.08, 12.49], [0.0, 0.0, 13.79], [0.0, 2.15, 15.09], [1.85, 1.05, 17.61], [1.85, 3.2, 18.88], [-0.02, 2.11, 20.35], [-0.72, 2.38, 31.22], [3.01, 0.22, 28.43], [1.12, 1.11, 25.41], [1.81, 3.19, 22.48]], "largest_force_eV_per_A": 0.053}, "notes_on_the_results": {"warnings": ["PtSe₂ has few states at its Fermi level, which its faces, strain or doping can therefore move, and it's calculated without spin–orbit coupling. On this k-mesh its slab shows a gap of 0.36 eV, within which that level is unsure, and the standard errors allow half of it.", "The calculated cell of PtSe₂ differs in shape from its measured one by over 5%, so the fit and the strains may not be the real crystal's."]}, "run_times": ["structure search with the learned potential PET-MAD and D3 (13 atoms): 59 s on 16 vCPUs (AMD EPYC).", "r²SCAN+rVV10 relaxation of a slab in our DFT code, 2 runs (9 to 13 atoms): 16 to 53 s each on 16 vCPUs (AMD EPYC).", "r²SCAN+rVV10 single point of a slab in our DFT code, 2 runs (9 to 13 atoms): 33 to 54 s each on 16 vCPUs (AMD EPYC).", "r²SCAN+rVV10 relaxation of a slab in our DFT code (4 atoms): 29 s on 16 vCPUs (AMD EPYC).", "r²SCAN+rVV10 single point of a slab in our DFT code (4 atoms): 29 s on 16 vCPUs (AMD EPYC)."]}